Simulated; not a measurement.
{"formula": "Tl2SrTe2", "space_group": "R-3m", "property": "effective masses", "method": {"name": "r²SCAN+rVV10 without spin–orbit coupling or phonons, as the bare bands' conductivity masses, averaged over each edge's carriers at 300 K", "program": "The DFT code and BoltzTraP2 26.3.1", "known_error": "Without spin–orbit coupling, masses in compounds of Tl, Pb, Bi, Po or At can be far off, and in our tests on two lead chalcogenides were about four times the measured ones or more."}, "notes": ["A carrier's mass is the harmonic mean over directions.", "The distance to the next band is the least at one k-point, among the states within 0.1 eV of the edge.", "Spin–orbit coupling on its heavy atoms can change the masses markedly.", "Coordinates of k are in the reciprocal axes of the conventional cell.", "The remaining notes are on the crystal's structure and ground state.", "The gap in r²SCAN+rVV10 is typically 20 to 30% too narrow, by our tests.", "With spin–orbit coupling a gap in r²SCAN+rVV10 is usually too narrow, so it needn't be nearer the real one than the gap without."], "values": {"electron_mass_mₑ": 0.34, "electron_masses_by_direction_mₑ": {"in the ab plane": 0.31, "along c": 0.44}, "electron_density_of_states_mass_mₑ": 1.3, "effective_density_of_conduction_states_at_300_K_per_cm3": 3.5e+19, "conduction_bottom_at": "near k = (0.42, 0, 1)", "distance_to_the_next_conduction_band_eV": 0.45, "hole_mass_mₑ": 0.32, "hole_masses_by_direction_mₑ": {"in the ab plane": 0.29, "along c": 0.44}, "hole_density_of_states_mass_mₑ": 0.31, "effective_density_of_valence_states_at_300_K_per_cm3": 4.4e+18, "valence_top_at": "Γ", "distance_to_the_next_valence_band_eV": 1.06}, "structure": {"cell": {"a": 4.721, "c": 27.992}, "sites": [["Tl", "6c", 0, 0, 0.2033], ["Sr", "3a", 0, 0, 0], ["Te", "6c", 0, 0, 0.402]], "relaxed_in": "r²SCAN+rVV10", "starting_structure": "a calculated one from the Alexandria database"}, "ground_state": {"method": "r²SCAN+rVV10", "program": "dft", "energy_above_hull_meV_per_atom": 27, "magnetic_order": "none"}, "run_times": {"this_property": ["r²SCAN+rVV10 single point with band energies (5 atoms, 50 k-points, bands at 42 k-points): 8 s on 4 vCPUs (AMD EPYC).", "r²SCAN+rVV10 single point with band energies, 5 runs (5 atoms, 50 k-points): from 4 s (bands at 253 k-points) to 8 s (bands at 255 k-points) on 16 vCPUs (AMD EPYC), summing to 30 s.", "BoltzTraP2, band interpolation and Boltzmann transport (5 atoms, 3 bands, 773 irreducible k-points): 27 s on 4 vCPUs (Intel Xeon).", "Together these used 10 vCPU-minutes."]}}